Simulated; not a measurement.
{"formula": "YAg6Al4", "space_group": "P-6m2", "property": "electric field gradients and quadrupole couplings", "method": {"name": "r²SCAN", "program": "dft", "known_error": "In our tests on 74 crystals, 83 quadrupole couplings of various elements lay typically 10% from the measured ones, and within 25% four times in five, though small ones can be far off."}, "notes": ["The gradients are for atoms at rest. Vzz is the tensor's principal value of largest size. A coupling is the size of eQVzz/h, for the isotope's tabulated quadrupole moment Q (Stone, IAEA, INDC(NDS)-0833, 2021). A site's number counts its element's sites in the structure's order."], "caution": "Some of these results are doubtful; see the notes after them.", "structure": {"cell": {"a": 7.375, "c": 4.236}, "sites": [["Y", "1a", 0, 0, 0], ["Ag", "3j", 0.5353, 0.4647, 0], ["Ag", "3k", 0.2017, 0.7983, 0.5], ["Al", "1c", "1/3", "2/3", 0], ["Al", "3k", 0.8011, 0.1989, 0.5]], "relaxed_in": "r²SCAN", "starting_structure": "a calculated one from the Alexandria database"}, "values": {"sites": {"Y": {"Vzz_1e21_V_per_m2": -3.03, "asymmetry": 0.0}, "Ag1": {"Vzz_1e21_V_per_m2": -2.75, "asymmetry": 0.07}, "Ag2": {"Vzz_1e21_V_per_m2": -5.91, "asymmetry": 0.3}, "Al1": {"Vzz_1e21_V_per_m2": -0.87, "asymmetry": 0.0, "Vzz_axis": "along c", "isotope": "27Al", "quadrupole_coupling_size_MHz": 3.08, "highest_NQR_line_MHz": 0.925}, "Al2": {"Vzz_1e21_V_per_m2": 0.7, "asymmetry": 0.22, "Vzz_axis": "at right angles to c", "isotope": "27Al", "quadrupole_coupling_size_MHz": 2.48, "highest_NQR_line_MHz": 0.736}}}, "ground_state": {"method": "r²SCAN", "program": "dft", "energy_above_hull_meV_per_atom": 69, "magnetic_order": "none"}, "notes_on_the_results": {"notes": ["At Al2, a coarser mesh of k-points changes the gradient by 6%.", "By Löwdin's projections, Al1's p orbital along the axis of Vzz holds 0.99 electrons, and the two across it 0.89 each on average; Al2's p orbital along the axis of Vzz holds 0.81 electrons, and the two across it 0.90 each on average. These counts move charge from anions to cations, so they compare only between sites with like neighbours, and to about 0.03 electron. In our tests an imbalance of under 0.2 electron followed the gradient poorly.", "At Y, Ag1 and Ag2, a coarser mesh of k-points may change the gradient by up to a quarter, or by 0.04 × 10²¹ V/m² where it is small."]}, "run_times": {"this_property": ["r²SCAN single point with electric field gradients (11 atoms, 1,215 k-points): 13 s on 16 vCPUs (AMD EPYC).", "r²SCAN single point with electric field gradients (11 atoms, 588 k-points): 27 s on 4 vCPUs (AMD EPYC).", "r²SCAN single point (11 atoms, 588 k-points): 35 s on 4 vCPUs (AMD EPYC).", "Together these used 7.6 vCPU-minutes."]}}